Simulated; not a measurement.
{"material": "amorphous SiO₂/largely crystalline HfO₂ with an oxide layer of 50% Dy and 50% In, at 3.6×10¹⁴ cations/cm²", "family": "thinner and thicker dipole layers between amorphous silica and largely crystalline hafnia", "design": {"dopant": "Dy", "codopant": "In", "share": 50, "cations": 4}, "added_cations_1e14_per_cm2": {"Dy": 1.81, "In": 1.81}, "method": "Learned potentials made this structure. NEP89 quenched the two films, and PET-MAD relaxed them, and then, with every mass set to 25 u, melted the middle of the stack at 5000 K, held it at 3200 K for 4.5 ps, cooled it to 1400 K in 9 ps and then to 100 K, and relaxed it. r²SCAN in our DFT code at 500 eV (PAW, Γ point, dipole correction) then relaxed it for up to 12 steps, towards 0.12 eV/Å. Atoms tagged 0 stayed where the potentials put them, and those tagged 2 moved as one body. The undoped stacks' and crystalline oxides' values were calculated beforehand in our DFT code, with the same PAW files. A threshold shift is the vacuum step of a blank, which is the same stack with a layer of HfO₂, less this stack's. The learned potential is poor for open 4f shells, so it melted Y in place of Dy, and only the DFT relaxation tells the two apart. There Dy is trivalent, with its 4f electrons held in the core, so their levels are left out of the gap. The blank's layer has as many cations as this one. What HSE06 adds to the blank is taken from a blank with eight. No cell was tested for whether bonds still join the silica to the hafnia.", "check_against_measurements": "At this dose the method failed its check. With La, Al and Y, mean shifts from the blank were 0.165 V off, where predicting no shift gives 0.166, though the three came out in the measured order. From the stack with no layer, which wasn't the check's zero, they were 0.05 V off. The measured values were interpolated or scaled from other doses, and the other elements and quantities are unchecked at this one. Measured with Dy alone, in other stacks: about −0.25 V from a 1 nm cap, of which an unknown share reached the interface (Van Elshocht et al., Journal of Vacuum Science and Technology B 27, 209, 2009). No measured shift was compared for In.", "limits": "There is no silicon channel, gate metal or fixed charge, and the layer was put at the interface by hand. The potentials have no explicit long-range electrostatics. PET-MAD's energies favour large dipoles more than r²SCAN's do, so it probably exaggerates differences between layers. The slab's free faces can set its gap. The melt's height is fixed by an assumed volume for each oxide, which the added thickness mostly repeats.", "note": "This is one small glass. Its step scatters from glass to glass by 0.6 to 1.2 V, depending on the layer, so only the mean of many is a prediction. A state's shares are as our DFT code divides it among the atoms, and another division would give other shares.", "caution": "Some of these results are doubtful; see the notes after them.", "zero_of_the_shifts": "The blank only adds HfO₂ to HfO₂, which should shift nothing, yet its vacuum step lies 0.21 ± 0.05 V from that of the stack with no layer, for an unknown cause. So the zero of these shifts is unsure by about that much, and those from the blank were mostly more negative than the measured ones. This layer's mean shift is negative from the blank and positive from the stack with no layer, so the calculation doesn't show which way it moves a threshold.", "threshold_shift_of_all_cells_V": {"mean": -0.118, "standard_error": 0.064, "cells": 128, "mean_from_the_stack_with_no_layer": 0.095}, "r2SCAN": {"vacuum_step_hafnia_less_silica_eV": -1.077, "slab_gap_eV": 3.754, "highest_filled_state_shares": {"O": 0.95, "Si": 0.0, "Hf": 0.05, "In": 0.0, "Dy": 0.0}, "lowest_empty_state_shares": {"O": 0.56, "Si": 0.07, "Hf": 0.04, "In": 0.32, "Dy": 0.01}, "threshold_shift_V": -0.386, "largest_force_left_eV_per_angstrom": 0.105, "dopants": {"Dy": {"effective_coordination_number": 5.84, "oxygen_bond_angstrom": 2.292, "share_of_its_oxygens_on_Si": 0.42, "share_of_its_oxygens_on_Hf": 0.67}, "In": {"effective_coordination_number": 4.25, "oxygen_bond_angstrom": 2.101, "share_of_its_oxygens_on_Si": 0.44, "share_of_its_oxygens_on_Hf": 0.67}}, "Si_O_Si_bridges": 42, "oxygens_on_one_Si": 12, "O_O_bonds": 0}, "structure_from_the_learned_potentials": {"cell_angstrom": [10.5, 10.5, 28.0], "elements": "O Si O Si O O Si Si O Si O Si O O O O Si O O O O Si Si O O O Si O O O O O Si O O O O Si O O O O Si O O Si Si Si O O O Si O O Si O O O O O O Si Si O O O O O Si Si Si Si O O O O O Hf O Hf O Hf O O O O Hf O O O Hf O O O Hf Hf O O O O O Hf O O O Hf O O O O O Hf Hf Hf Hf Hf Hf O O Hf O O O O Hf Hf O Hf O O Hf O Hf O O O O Hf Hf Hf O O O O O O O O In In O Dy Dy O", "tags": "1100011110000011101010000110011010101000100101000000110010011111111111001212111211112212122112111112212212221221121221222122121222221111221212111111111111", "positions_angstrom": [[8.457, 1.052, 11.894], [6.475, 3.66, 10.866], [5.775, 4.204, 5.651], [0.482, 7.724, 6.294], [7.397, 4.171, 7.661], [2.977, 2.229, 12.166], [7.502, 10.198, 11.764], [2.215, 8.607, 13.685], [6.932, 3.611, 12.395], [7.151, 4.893, 6.214], [1.87, 5.605, 8.53], [2.647, 4.184, 8.54], [4.549, 8.046, 6.552], [10.038, 4.964, 7.526], [7.058, 2.616, 9.764], [6.903, 5.123, 10.313], [6.35, 6.564, 9.935], [0.224, 9.252, 5.75], [7.622, 7.582, 9.746], [6.677, 8.81, 7.665], [6.374, 10.48, 12.873], [1.114, 0.074, 6.203], [10.056, 5.0, 5.895], [2.691, 8.866, 8.455], [0.391, 0.531, 7.571], [2.508, 3.671, 10.055], [3.408, 3.64, 11.387], [0.072, 7.45, 7.87], [1.223, 1.496, 5.421], [10.3, 5.775, 10.102], [0.576, 1.284, 12.146], [8.544, 4.627, 5.39], [2.148, 8.963, 10.001], [0.797, 4.043, 5.414], [1.01, 4.608, 12.396], [3.434, 2.932, 5.706], [6.978, 10.053, 10.182], [5.918, 7.465, 7.183], [4.088, 4.281, 7.805], [10.306, 6.548, 5.412], [3.54, 5.22, 11.978], [8.363, 1.619, 7.756], [0.286, 5.98, 8.55], [9.574, 3.363, 11.161], [2.669, 10.062, 6.256], [5.744, 3.912, 16.926], [9.507, 0.617, 8.378], [7.537, 9.067, 9.011], [5.611, 6.534, 8.476], [2.092, 7.518, 6.242], [8.942, 9.605, 8.483], [4.738, 3.371, 6.608], [8.395, 8.929, 12.162], [9.984, 1.204, 9.787], [7.131, 2.637, 8.146], [1.788, 3.089, 7.668], [9.326, 5.856, 12.423], [5.706, 2.26, 7.379], [6.842, 6.506, 6.246], [8.501, 2.649, 14.291], [2.518, 10.477, 10.598], [9.758, 1.747, 11.265], [3.842, 6.814, 11.737], [5.336, 7.012, 11.145], [4.894, 3.374, 10.851], [2.894, 7.737, 10.828], [2.362, 10.135, 13.124], [0.594, 8.727, 10.272], [2.144, 0.808, 11.958], [10.212, 4.814, 11.487], [1.808, 2.898, 6.03], [3.081, 8.616, 6.89], [0.906, 7.748, 13.268], [2.119, 9.062, 22.606], [9.183, 2.305, 17.11], [5.619, 9.06, 22.602], [7.687, 8.204, 17.472], [0.565, 6.878, 18.444], [2.379, 7.945, 18.314], [3.87, 2.663, 22.168], [2.498, 2.47, 17.578], [3.961, 1.369, 18.46], [0.622, 3.57, 15.543], [5.832, 5.724, 14.345], [3.872, 4.132, 20.777], [7.372, 4.131, 20.786], [7.341, 4.352, 14.171], [2.128, 6.619, 22.55], [2.504, 5.43, 15.201], [0.369, 4.135, 20.789], [7.369, 2.658, 22.172], [9.075, 0.003, 15.132], [5.502, 0.092, 18.985], [9.119, 6.618, 22.557], [4.043, 6.621, 18.456], [0.344, 1.653, 18.415], [3.579, 7.545, 13.276], [8.896, 5.169, 15.195], [2.263, 5.467, 18.766], [2.123, 3.811, 22.598], [7.373, 1.406, 20.586], [4.211, 6.416, 15.081], [3.878, 6.66, 20.592], [0.362, 1.409, 20.591], [7.16, 4.786, 17.258], [5.622, 5.25, 21.074], [0.367, 9.381, 20.792], [7.372, 6.659, 20.595], [5.296, 2.738, 17.914], [3.868, 9.38, 20.785], [9.117, 3.81, 22.606], [9.316, 4.312, 17.033], [2.0, 4.279, 16.949], [3.871, 7.912, 22.178], [1.983, 9.529, 17.094], [0.369, 7.914, 22.185], [9.119, 5.251, 21.082], [5.594, 7.882, 18.936], [5.621, 1.367, 22.538], [7.37, 7.911, 22.182], [3.868, 1.406, 20.586], [0.626, 0.507, 16.696], [7.372, 9.378, 20.787], [5.621, 6.616, 22.551], [8.92, 9.856, 17.06], [0.368, 2.663, 22.176], [0.023, 8.522, 17.442], [5.62, 10.494, 21.069], [0.372, 6.661, 20.6], [9.117, 9.062, 22.61], [2.118, 10.498, 21.075], [5.617, 3.808, 22.598], [7.21, 6.55, 18.532], [4.65, 7.599, 16.628], [9.342, 0.231, 18.825], [9.137, 5.781, 18.771], [2.118, 1.371, 22.542], [9.118, 10.498, 21.075], [5.663, 9.311, 17.491], [2.122, 5.251, 21.076], [4.392, 4.956, 16.805], [9.116, 1.368, 22.549], [2.043, 0.27, 18.912], [5.567, 5.397, 19.03], [6.94, 10.464, 16.533], [0.431, 5.789, 16.804], [6.144, 3.231, 15.467], [0.388, 3.675, 18.239], [9.93, 7.793, 11.646], [10.161, 1.774, 15.162], [3.889, 10.352, 17.008], [0.432, 5.582, 14.271], [7.114, 1.01, 14.592], [2.34, 8.625, 15.293]]}, "structure_after_r2SCAN": {"cell_angstrom": [10.5, 10.5, 28.0], "elements": "O Si O Si O O Si Si O Si O Si O O O O Si O O O O Si Si O O O Si O O O O O Si O O O O Si O O O O Si O O Si Si Si O O O Si O O Si O O O O O O Si Si O O O O O Si Si Si Si O O O O O Hf O Hf O Hf O O O O Hf O O O Hf O O O Hf Hf O O O O O Hf O O O Hf O O O O O Hf Hf Hf Hf Hf Hf O O Hf O O O O Hf Hf O Hf O O Hf O Hf O O O O Hf Hf Hf O O O O O O O O In In O Dy Dy O", "tags": "1100011110000011101010000110011010101000100101000000110010011111111111001212111211112212122112111112212212221221121221222122121222221111221212111111111111", "positions_angstrom": [[8.588, 1.011, 11.94], [6.555, 3.651, 10.897], [5.775, 4.204, 5.651], [0.482, 7.724, 6.294], [7.397, 4.171, 7.661], [3.068, 2.318, 12.172], [7.577, 10.162, 11.795], [2.476, 8.718, 13.577], [7.113, 3.499, 12.38], [7.151, 4.893, 6.214], [1.87, 5.605, 8.53], [2.647, 4.184, 8.54], [4.549, 8.046, 6.552], [10.038, 4.964, 7.526], [7.063, 2.605, 9.758], [6.978, 5.126, 10.346], [6.422, 6.548, 9.896], [0.224, 9.252, 5.75], [7.681, 7.564, 9.686], [6.677, 8.81, 7.665], [6.542, 10.544, 12.944], [1.114, 0.074, 6.203], [10.056, 5.0, 5.895], [2.691, 8.866, 8.455], [0.391, 0.531, 7.571], [2.582, 3.663, 10.043], [3.465, 3.732, 11.384], [0.072, 7.45, 7.87], [1.223, 1.496, 5.421], [10.302, 5.839, 10.098], [0.702, 1.375, 12.094], [8.544, 4.627, 5.39], [2.182, 9.047, 9.98], [0.797, 4.043, 5.414], [1.145, 4.654, 12.227], [3.434, 2.932, 5.706], [7.019, 10.032, 10.223], [5.918, 7.465, 7.183], [4.088, 4.281, 7.805], [10.306, 6.548, 5.412], [3.595, 5.337, 11.904], [8.363, 1.619, 7.756], [0.286, 5.98, 8.55], [9.67, 3.37, 11.02], [2.669, 10.062, 6.256], [6.409, 4.223, 16.673], [9.507, 0.617, 8.378], [7.537, 9.067, 9.011], [5.611, 6.534, 8.476], [2.092, 7.518, 6.242], [8.942, 9.605, 8.483], [4.738, 3.371, 6.608], [8.439, 8.855, 12.154], [9.996, 1.163, 9.792], [7.131, 2.637, 8.146], [1.788, 3.089, 7.668], [9.355, 5.788, 12.386], [5.706, 2.26, 7.379], [6.842, 6.506, 6.246], [9.177, 3.003, 13.847], [2.577, 10.579, 10.503], [9.842, 1.766, 11.254], [3.935, 6.916, 11.637], [5.424, 7.086, 11.062], [4.967, 3.461, 10.908], [2.942, 7.819, 10.776], [2.541, 10.244, 13.017], [0.633, 8.819, 10.282], [2.264, 0.902, 11.881], [10.285, 4.801, 11.421], [1.808, 2.898, 6.03], [3.081, 8.616, 6.89], [1.156, 7.844, 13.172], [2.76, 9.415, 22.311], [9.77, 2.589, 16.801], [6.26, 9.413, 22.307], [8.279, 8.558, 17.143], [1.162, 7.191, 18.158], [2.976, 8.259, 18.082], [4.511, 3.015, 21.873], [3.115, 2.745, 17.285], [4.594, 1.672, 18.166], [1.262, 3.801, 15.31], [6.41, 6.015, 13.991], [4.513, 4.485, 20.482], [8.013, 4.484, 20.491], [7.974, 4.698, 13.815], [2.769, 6.972, 22.255], [3.09, 5.666, 14.976], [1.01, 4.488, 20.494], [8.01, 3.011, 21.878], [9.634, 0.335, 14.809], [6.126, 0.407, 18.666], [9.76, 6.971, 22.262], [4.658, 6.971, 18.174], [0.961, 1.94, 18.129], [3.825, 7.703, 13.13], [9.461, 5.412, 15.044], [2.898, 5.774, 18.477], [2.764, 4.164, 22.303], [8.014, 1.758, 20.291], [4.815, 6.641, 14.843], [4.519, 7.013, 20.297], [1.003, 1.762, 20.296], [7.79, 5.093, 17.08], [6.263, 5.602, 20.779], [1.008, 9.733, 20.497], [8.013, 7.011, 20.3], [5.908, 3.061, 17.65], [4.509, 9.733, 20.49], [9.758, 4.162, 22.311], [9.889, 4.585, 16.845], [2.61, 4.551, 16.72], [4.512, 8.264, 21.884], [2.56, 9.833, 16.876], [1.01, 8.266, 21.89], [9.76, 5.603, 20.787], [6.211, 8.235, 18.607], [6.262, 1.719, 22.243], [8.011, 8.263, 21.887], [4.509, 1.758, 20.291], [1.194, 0.784, 16.409], [8.013, 9.73, 20.493], [6.262, 6.969, 22.256], [9.502, 10.226, 16.745], [1.009, 3.015, 21.881], [0.591, 8.841, 17.229], [6.262, 10.847, 20.774], [1.013, 7.014, 20.305], [9.758, 9.414, 22.315], [2.759, 10.85, 20.78], [6.258, 4.161, 22.304], [7.831, 6.916, 18.249], [5.218, 7.92, 16.307], [9.952, 0.558, 18.543], [9.762, 6.115, 18.519], [2.759, 1.723, 22.248], [9.759, 10.851, 20.781], [6.273, 9.65, 17.14], [2.764, 5.604, 20.781], [5.071, 5.264, 16.502], [9.757, 1.72, 22.254], [2.662, 0.597, 18.636], [6.185, 5.765, 18.744], [7.536, 10.86, 16.227], [1.021, 6.055, 16.546], [6.87, 3.57, 15.236], [0.998, 3.948, 17.998], [10.046, 7.823, 11.654], [10.749, 2.071, 14.832], [4.466, 10.652, 16.712], [0.976, 5.711, 14.145], [7.651, 1.417, 14.248], [2.707, 8.784, 15.152]]}, "notes_on_the_results": {"known_limit": "Where our DFT code holds a lanthanide's 4f shell in the core, it uses pslibrary's PAW files with an added f projector. That projector was set by agreement with VASP, so a repeat in VASP isn't wholly independent. "}, "run_times": ["melt and quench of 2 cells with the learned potential PET-MAD, 64 runs (154 atoms): 1,740 to 5,097 s each on 4 vCPUs (AMD EPYC, Intel Xeon).", "r²SCAN relaxation in our DFT code, 128 runs (154 atoms): 79 to 1,364 s each on 16 vCPUs (AMD EPYC, Intel Xeon).", "HSE06 single point in our DFT code, 4 runs (154 atoms): 399 to 471 s each on 16 vCPUs (AMD EPYC)."]}